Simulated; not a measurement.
{"formula": "Ni2Pd4Zn", "space_group": "C2/m", "property": "magnetic moments under pressure", "method": {"name": "r²SCAN, from cells of slightly less and more volume with the shape and atoms relaxed, at 0 K", "program": "dft", "known_error": "In our tests of r²SCAN on three strongly magnetic metals, the net moment's fall with pressure was within 12% of the measured one in two of them, but three times too small in YFe₂, and in 29 crystals whose d ln m/d ln V was 1 or more, another meta-GGA found no magnetic order in half, and typically differed by a factor of two in the rest."}, "notes": ["The remaining notes are on the crystal's structure and ground state.", "r²SCAN can give a metal moments that are too large, or that the real one lacks, and can choose the wrong order."], "caution": "Some of these results are doubtful; see the notes after them.", "values": {"log_moment_slope_with_log_volume": 0.45, "hydrostatic_bulk_modulus_GPa": 174}, "structure": {"cell": {"a": 8.703, "b": 3.606, "c": 6.125, "beta": 98.36}, "sites": [["Ni", "4i", 0.1466, 0, 0.4354], ["Pd", "4i", 0.295, 0, 0.8495], ["Pd", "4i", 0.4273, 0, 0.2953], ["Zn", "2a", 0, 0, 0]], "relaxed_in": "r²SCAN", "starting_structure": "a calculated one from the Alexandria database"}, "ground_state": {"method": "r²SCAN", "program": "dft", "energy_above_hull_meV_per_atom": 75, "magnetic_order": "ferromagnetic"}, "notes_on_the_results": {"notes": ["With 2% less and more volume (steps of 0.02 in ln V), and the shape and atoms relaxed, in the same magnetic order, the pressure changes by +3.65 and −3.29 GPa, which is a bulk modulus of 174 GPa. Each 1% of volume changes a by 0.40%, b by 0.21% and c by 0.39%, and the angles too.", "The integral of the spin density's size, which is 0.40 μB per atom, changes by −0.97% when squeezed and by +0.85% when stretched, so d ln m/d ln V is 0.45. The net moment changes by −0.022 and +0.020 μB per formula unit.", "Its elastic constants didn't settle whether the structure is mechanically stable, and these results are for it with its symmetry kept."]}, "run_times": {"this_property": ["r²SCAN relaxation in a fixed cell, 9 runs (7 atoms, 960 k-points, spin-polarised): from 23 s to 52 s (both of those: 3 steps) on 16 vCPUs, summing to 5.2 min."]}}